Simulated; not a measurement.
{"formula": "ReTeSCl4", "space_group": "I-4", "property": "orbital make-up of the electronic states", "method": {"name": "r²SCAN+rVV10, with Löwdin's projections of the states", "program": "our DFT code", "known_error": "In our tests on 61 crystals, our DFT code and VASP agreed within 0.05 eV on a centre and 1 point on a share nine times in ten, but another choice of orbitals often changes a share by 10 to 60% of itself, and typically moves a centre by 0.1 eV, or by 0.3 for an early metal's d and 0.7 for a metal's p."}, "notes": ["Our DFT code projects the states on free atoms' orbitals, made orthogonal by Löwdin's method, and our own script averages over energy, so counts and shares are approximate.", "A shell's centre is the mean energy of the middle 80% of its filled states, over all its element's atoms, and its marks are the means around their 10% and 90% points. Its count includes its share of the bonds, so a formally empty shell has one too.", "The shares of the highest filled and the lowest empty state are means over any states that are degenerate with them. Those within 0.3 eV can differ, since a flatter band nearby can outweigh that state.", "The rest of the states lies in shells that aren't named, such as most elements' outer s, or in no orbital, as between the atoms. Most metals' empty p shells aren't projected on, so their neighbours' counts and shares take in part of that weight.", "These states are calculated without spin–orbit coupling, which would split Re 5d and Te 5p.", "The remaining notes are on the crystal's structure and ground state.", "In a crystal of molecules, the gap in r²SCAN+rVV10 was typically 35 to 45% narrower than by G₀W₀ in our tests.", "With spin–orbit coupling a gap in r²SCAN+rVV10 is usually too narrow, so it needn't be nearer the real one than the gap without."], "structure": {"cell": {"a": 10.836, "c": 13}, "sites": [["Re", "8g", 0.0246, 0.1218, 0.0752], ["Te", "8g", 0.1892, 0.3006, 0.133], ["S", "8g", 0.0341, 0.1691, 0.9025], ["Cl", "8g", 0.0469, 0.1461, 0.2623], ["Cl", "8g", 0.0719, 0.6741, 0.0906], ["Cl", "8g", 0.1098, 0.7681, 0.5182], ["Cl", "8g", 0.13, 0.3073, 0.6796]], "relaxed_in": "r²SCAN+rVV10", "starting_structure": "a calculated one from the Materials Project"}, "values": {"filled_shells": {"Re 5d": {"electrons_per_atom": 5.5, "centre_eV": -2.93, "lower_mark_eV": -5.7, "upper_mark_eV": -0.2}, "Te 5s": {"electrons_per_atom": 1.9, "centre_eV": -10.63, "lower_mark_eV": -15.8, "upper_mark_eV": -3.0}, "Te 5p": {"electrons_per_atom": 3.1, "centre_eV": null, "lower_mark_eV": null, "upper_mark_eV": -0.5}, "S 3p": {"electrons_per_atom": 4.1, "centre_eV": -3.79, "lower_mark_eV": -5.9, "upper_mark_eV": -1.0}, "Cl 3p": {"electrons_per_atom": 5.4, "centre_eV": -2.31, "lower_mark_eV": -4.7, "upper_mark_eV": -0.9}}, "shares_within_0.3_eV_of_the_valence_band_top_percent": {"Re 5d": 43, "Cl 3p": 33, "Te 5p": 10, "S 3p": 9, "the rest": 3}, "shares_within_0.3_eV_of_the_conduction_band_bottom_percent": {"Re 5d": 57, "S 3p": 16, "Cl 3p": 14, "Te 5p": 9, "Te 5s": 1, "the rest": 4}, "shares_of_the_highest_filled_state_percent": {"Re 5d": 46, "Cl 3p": 32, "Te 5p": 11, "S 3p": 7, "the rest": 4}, "shares_of_the_lowest_empty_state_percent": {"Re 5d": 63, "S 3p": 12, "Te 5p": 11, "Cl 3p": 10, "Te 5s": 1, "the rest": 2}}, "ground_state": {"method": "r²SCAN+rVV10", "program": "our DFT code", "energy_above_hull_meV_per_atom": 0, "magnetic_order": "none"}, "notes_on_the_results": {"notes": ["Part of Te 5p lies far down, among the s bands, which pull its lower mark down to −10.6 eV, and can pull its centre too, which comes out at −3.74 eV, so neither is given as a value.", "Energies are from the valence-band top, and states are counted down to −12 eV, or −17 for Te 5s, Te 5p, S 3p and Cl 3p. A shell may have gaps between its marks, so its centre is a mean and needn't be a level. Weight in a distant band can pull a mark far out, and the centre too."]}, "run_times": {"this_property": ["Our DFT code, r²SCAN+rVV10 single point with density of states (28 atoms, 4×4×4 k-mesh, 8×8×8 k-mesh for the density of states): 2.6 min on 16 vCPUs (AMD EPYC)."]}}